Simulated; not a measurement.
{"series": "addition to dangling bonds, as the site's atoms change (reaction: SiH₂(g) → SiH₂*; crystal: Si; face: (001)-2×1; cover of the other sites: H; site: the two atoms of one dimer)", "what_changes": "the site's atoms", "about": "These values are gathered from the members' own records, and the series may have further members that aren't given here. A pair of members is compared in the methods that have both. The methods disagree on it if two put it in opposite orders, each by more than any stated margin, and it's otherwise too close to tell if one is within that margin. Signs are counted likewise. A percentage is null where the mean size is within the margin. Agreement between methods doesn't show that they're right.", "quantities": [{"quantity": "the largest rise on the whole way from the reactants to the products, any desorption included, in eV", "methods_and_checks": ["Plane-wave PAW DFT on slabs in the DFT code, with no zero-point terms. A learned potential proposed the structures, r²SCAN+rVV10 converged them, and any other method is a single point on those. This sort of step missed our check against measurements. Against the measured activation energy of acetylene's sticking on Si(001), with zero-point terms added and the lowest of our mechanisms, r²SCAN+rVV10 was 0.50 eV too low (311% of its size). On the same structures the error was 0.48 eV (302%) in HSE06-D3(BJ), 0.41 eV (255%) in rev-vdW-DF2, 0.01 eV (6%) in RPBE. An apparent activation energy of sticking is only a rough measure of the saddle's energy from the gas. RPBE has no dispersion term, so can put a state that dispersion binds, as it does a large adsorbed molecule, far too high. The methods' agreement is therefore also counted without it. A value “on a cluster” is a hybrid's on the slab, corrected to the named method on a cluster that is cut from it, and so isn't independent of that hybrid's."], "members": [{"member": "at the two atoms of one dimer (bare Ge and bare Ge)", "note": "No saddle was found. Its own record lists a doubt.", "r²SCAN+rVV10": 0.0}, {"member": "at the two atoms of one dimer (bare Si and bare Si)", "note": "No saddle was found. Its own record lists a doubt.", "r²SCAN+rVV10": 0.0}]}, {"quantity": "the reaction energy, in eV", "methods_and_checks": ["Plane-wave PAW DFT on slabs in the DFT code, with no zero-point terms. A learned potential proposed the structures, r²SCAN+rVV10 converged them, and any other method is a single point on those. This sort of step missed our check against measurements. Against the measured activation energy of acetylene's sticking on Si(001), with zero-point terms added and the lowest of our mechanisms, r²SCAN+rVV10 was 0.50 eV too low (311% of its size). On the same structures the error was 0.48 eV (302%) in HSE06-D3(BJ), 0.41 eV (255%) in rev-vdW-DF2, 0.01 eV (6%) in RPBE. An apparent activation energy of sticking is only a rough measure of the saddle's energy from the gas. RPBE has no dispersion term, so can put a state that dispersion binds, as it does a large adsorbed molecule, far too high. The methods' agreement is therefore also counted without it. A value “on a cluster” is a hybrid's on the slab, corrected to the named method on a cluster that is cut from it, and so isn't independent of that hybrid's."], "members": [{"member": "at the two atoms of one dimer (bare Ge and bare Ge)", "note": "Its own record lists a doubt.", "r²SCAN+rVV10": -3.47, "HSE06-D3(BJ)": -3.41, "rev-vdW-DF2": -2.98, "RPBE": -2.61, "ωB97M-V": -3.12}, {"member": "at the two atoms of one dimer (bare Si and bare Si)", "note": "Its own record lists a doubt.", "r²SCAN+rVV10": -3.85, "CCSD(T) on a cluster": -3.52, "HSE06-D3(BJ)": -3.81, "rev-vdW-DF2": -3.43, "RPBE": -3.12, "ωB97M-V on a cluster": -3.47}], "agreement": {"margin": 0.03, "all methods but RPBE and CCSD(T) on a cluster and ωB97M-V on a cluster": {"on_each_member's_sign": {"agree": 2, "disagree": 0}, "on_each_pair's_order": {"agree": 1, "disagree": 0}}, "all methods": {"on_each_member's_sign": {"agree": 2, "disagree": 0}, "on_each_pair's_order": {"agree": 1, "disagree": 0}}, "HSE06-D3(BJ) against r²SCAN+rVV10": {"on_each_member's_sign": {"agree": 2, "disagree": 0}, "on_each_pair's_order": {"agree": 1, "disagree": 0}, "mean_difference": 0.05, "mean_absolute_difference_as_percent_of_the_mean_size": 1.4, "mean_absolute_difference_in_changes_between_members_as_percent_of_their_mean_size": 5.3}, "rev-vdW-DF2 against r²SCAN+rVV10": {"on_each_member's_sign": {"agree": 2, "disagree": 0}, "on_each_pair's_order": {"agree": 1, "disagree": 0}, "mean_difference": 0.455, "mean_absolute_difference_as_percent_of_the_mean_size": 12.4, "mean_absolute_difference_in_changes_between_members_as_percent_of_their_mean_size": 18.4}, "RPBE against r²SCAN+rVV10": {"on_each_member's_sign": {"agree": 2, "disagree": 0}, "on_each_pair's_order": {"agree": 1, "disagree": 0}, "mean_difference": 0.795, "mean_absolute_difference_as_percent_of_the_mean_size": 21.7, "mean_absolute_difference_in_changes_between_members_as_percent_of_their_mean_size": 34.2}}}]}